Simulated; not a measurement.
{"formula": "U3O8(OH)2", "space_group": "P-1", "property": "barrier to an ion's migration", "of": {"ion": "H", "charge": 1, "mechanism": "vacancy", "path": "the easiest that leads in all three directions"}, "method": {"name": "r²SCAN in a supercell, on paths from nudged elastic bands in the learned potential PET-OMat", "program": "The DFT code, with UPET 0.3.1 and ASE 3.30 for the paths", "known_error": ""}, "notes": ["The barrier is the least energy, above the lowest form of one isolated vacancy, at which the hops that were found join into one network in three directions. The energy to make the vacancy, its binding to other defects, and zero-point motion are left out.", "The potential's own figures and the size corrections come from structures that the learned potential PET-OMat relaxed and DFT didn't. The potential was trained on PBE, and has no notion of charge.", "Each energy has its own size correction, for the strain between the defect and its periodic copies, which the potential finds in a cell of 300 atoms.", "For such a defect a potential can be much farther from DFT than for a simple ion in a salt.", "The search follows a limited number of forms and hops, and can miss a lower path.", "Fixed settings of the search for hops, unless a run says otherwise: BFGS relaxes the defect's forms to 0.015 eV/Å or for 150 steps, whichever comes first. Each hop is first relaxed halfway along, in up to 5 of the roomiest ways past the atoms in between. Only hops that may bear on a barrier, and a few more, get a band, by one of those ways. Another way gets one only if its middle lies below that band's top, so a lower way can be missed. A band starts with 5 to 9 images between its ends, and has springs of 1 eV/Å² and the improved tangent. FIRE moves it to 0.3 eV/Å or for 25 steps, and then, with its top image climbing and looser limits for the others, to 0.04 eV/Å or for 80 steps. A band that passes a resting place is split there. A top image that hasn't settled is then moved on its own, by BFGS. A hop is given up if its ends relax to other places, if over 0.12 eV/Å is left on its top image, or if an atom jumps over 2.2 Å between images. In a larger cell BFGS relaxes each form and saddle to 0.01 eV/Å or for 110 steps, with a saddle kept from moving along its unstable mode, or along its band if none is found. It counts as lost there if its fastest atom's distance to one of its 4 nearest neighbours changes by over 0.3 Å. Any band still running 120 minutes into the search is stopped, and so is any relaxation at 180 minutes.", "Fixed settings of the denser bands in PET-OMat: up to 12 hops that still have no saddle, and may decide the easiest path or the barrier that was asked for, get such bands from two starts, and keep the lower. Those have 7 to 35 images between their ends, whatever number the run has set, and springs of 5 eV/Å². FIRE moves them whole for up to 250 steps, and only then do their top images climb, by BFGS. They are given up 220 minutes into the search, and in this potential the search's other two limits on time are 180 minutes longer than usual.", "Fixed settings of DFT's correction of a hop: it takes up to 10 quasi-Newton steps, which start from the potential's force constants and move no atom over 0.2 Å. They end once the next is predicted to change the energy by under 0.02 eV, or 0.06 after the last that is allowed, and that change is added. A saddle whose first forces reach 0.15 eV/Å (rms) is also tested by a step off it, if any step is left.", "The values leave out spin–orbit coupling.", "The remaining notes are on the crystal's structure and ground state.", "Where empty 5f levels set the gap, that in r²SCAN can be far narrower than a hybrid functional's, and we haven't tested it against measurement.", "With spin–orbit coupling a gap in r²SCAN is usually too narrow, so it needn't be nearer the real one than the gap without."], "caution": "The crystal's structure or ground state is in some doubt; see the notes after the results.", "values": {"barrier_in_all_three_directions_eV": 2.09, "hops_calculated_in_DFT": [{"between": "two H sites", "length_Å": 5.53, "direction": "along a", "saddle_above_the_lowest_form_eV": 1.78}, {"between": "two H sites", "length_Å": 5.8, "saddle_above_the_lowest_form_eV": 2.09}], "neighbours_of_the_moving_ion": {"at_the_limiting_saddle": "2 O at 1.18 to 1.33 Å and 1 U at 2.19 Å", "nearest_other_atom_there": "O at 2.68 Å", "nearest_O_there_had_they_not_moved": "1.56 to 1.61 Å", "nearest_O_when_it_is_on_its_lattice_site": "1 at 0.98 Å"}, "size_correction_in_the_barrier_eV": 0.01, "by_the_learned_potential_alone": {"barrier_in_all_three_directions_eV": 1.76, "energies_along_the_limiting_hop_without_size_correction_eV": [0.0, 0.62, 1.11, 1.75, 1.1, 1.0, 1.25, 1.35, 0.47, 0.12, 0.01], "limiting_hop_bows_by_Å": 1.3}}, "structure": {"cell": {"a": 5.53, "b": 5.856, "c": 7.463, "alpha": 74.6, "beta": 72.29, "gamma": 73.58}, "sites": [["U", "1a", 0, 0, 0], ["U", "2i", 0.4487, 0.5616, 0.249], ["O", "2i", 0.0994, 0.9324, 0.2277], ["O", "2i", 0.2124, 0.3776, 0.3385], ["O", "2i", 0.3033, 0.6879, 0.9585], ["O", "2i", 0.3048, 0.6795, 0.5474], ["O", "2i", 0.3084, 0.2427, 0.851], ["H", "2i", 0.116, 0.7024, 0.5918]], "relaxed_in": "r²SCAN", "starting_structure": "a calculated one from the Materials Project"}, "ground_state": {"method": "r²SCAN", "program": "dft", "energy_above_hull_meV_per_atom": 0, "magnetic_order": "none"}, "notes_on_the_results": {"notes": ["The supercell has 60 atoms and repeats every 9.5 Å, with the crystal's lattice held. The vacancy is made by removing H⁺, against a uniform background charge. That sets only the whole cell's charge, and a real vacancy may take another.", "For the vacancy, DFT's energy is that of a structure which the potential relaxed and DFT didn't, since DFT's forces on it were already small. The path also needs 2 other kinds of hop, with lower saddles, which this calculation left to the potential. The search tries no hop longer than 6.3 Å, and the 2.09 eV hop is nearly that long, so it may have missed a lower path.", "In the potential, and before any correction for the cell's size, the limiting hop has a resting place on the way, 0.75 eV below the saddle.", "The vacancy and the saddle were both started with a spin, and ended with none.", "On the potential's vacancy and saddle, r²SCAN found forces of 0.11 eV/Å (rms). Relaxing the saddle in r²SCAN moved atoms by up to 0.06 Å. That took 1 step for the saddle.", "Of 7 candidate hops, the potential has a finished band for each. With no correction for the cell's size, it has the limiting hop's top at 1.75 eV. The lowest hops that this calculation left to the potential are one of 3.70 Å along [121], with its top at 0.70 eV; one of 3.42 Å, at 1.03 eV; one of 5.86 Å, at 1.34 eV.", "The easiest path, which crosses the crystal along b, takes 1.25 eV, by a calculation that rests partly on structures which only the potential relaxed.", "In the supercell the potential has 1.03 eV for the saddle that limits its own easiest path, and on the same structures, with no atom moved, a second potential, MACE-MPA-0, has 0.94 eV.", "The remaining notes are on the crystal's structure and ground state.", "Only estimates put some other structures of this formula higher, so one may still be lower. They rest on stored DFT results in the DFT code's r²SCAN+rVV10, shifted by a fit to the scale of the DFT code's r²SCAN. Only the shift depends on structures that a learned potential relaxed."]}, "run_times": {"this_property": ["The learned potential PET-OMat, relaxations and nudged elastic bands for a vacancy's hops, then single points of the smaller cell in MACE-MPA-0 (59 atoms, at least 7 paths, minima and saddles relaxed again with 299 atoms): 54 min on 16 vCPUs (AMD EPYC).", "The learned potential PET-OMat, finite-difference Hessian to precondition DFT's steps, 3 runs (59 atoms): 33 to 39 s each on 4 vCPUs, summing to 1.8 min.", "r²SCAN single point, 6 runs (59 atoms, 1 k-point, spin-polarised, charged cell): 28 to 38 s each on 4 vCPUs, summing to 3.5 min.", "Together these used 15 vCPU-hours."]}}